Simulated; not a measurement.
{"material": "amorphous SiO₂/largely crystalline HfO₂ with an oxide layer of 75% Lu and 25% Ge", "family": "dipole layers between amorphous silica and largely crystalline hafnia", "design": {"dopant": "Ge", "codopant": "Lu", "share": 75}, "added_cations_1e14_per_cm2": {"Ge": 1.81, "Lu": 5.44}, "method": "Learned potentials made this structure. NEP89 quenched the two films, and PET-MAD relaxed them, and then, with every mass set to 25 u, melted the middle of the stack at 5000 K, held it at 3200 K for 4.5 ps, cooled it to 1400 K in 9 ps and then to 100 K, and relaxed it. r²SCAN at 500 eV (PAW, Γ point, dipole correction) then relaxed it for up to 12 steps, towards 0.12 eV/Å. Atoms tagged 0 stayed where the potentials put them, and those tagged 2 moved as one body. The undoped stacks' and crystalline oxides' values were calculated beforehand in the DFT code, with the same PAW files. A threshold shift is the vacuum step of a blank, which is the same stack with a layer of HfO₂, less this stack's.", "check_against_measurements": "This method missed its check: for six elements, differences between mean shifts were 0.32 V off, where 0.25 was allowed and predicting no change gives 0.44. That supports a large change's direction, and not its size. The other quantities are unchecked. No measured shift was compared for Ge. No measured shift was compared for Lu.", "limits": "There is no silicon channel, gate metal or fixed charge, and the layer was put at the interface by hand. The potentials have no explicit long-range electrostatics. PET-MAD's energies favour large dipoles more than r²SCAN's do, so it probably exaggerates differences between layers. The slab's free faces can set its gap. The melt's height is fixed by an assumed volume for each oxide, which the added thickness mostly repeats.", "note": "This is one small glass. Its step scatters from glass to glass by 0.6 to 1.2 V, depending on the layer, so only the mean of many is a prediction. A state's shares are as the DFT code divides it among the atoms, and another division would give other shares.", "zero_of_the_shifts": "The blank only adds HfO₂ to HfO₂, which should shift nothing, yet its vacuum step lies 0.26 ± 0.05 V from that of the stack with no layer, for an unknown cause. So the zero of these shifts is unsure by about that much, and those from the blank were mostly more negative than the measured ones. This layer's mean shift is negative from the blank and positive from the stack with no layer, so the calculation doesn't show which way it moves a threshold.", "threshold_shift_of_all_cells_V": {"mean": -0.256, "standard_error": 0.082, "cells": 127, "mean_from_the_stack_with_no_layer": 0.015}, "r2SCAN": {"vacuum_step_hafnia_less_silica_eV": -1.848, "slab_gap_eV": 4.118, "highest_filled_state_shares": {"Si": 0.03, "O": 0.91, "Hf": 0.0, "Lu": 0.06, "Ge": 0.0}, "lowest_empty_state_shares": {"Si": 0.0, "O": 0.41, "Hf": 0.58, "Lu": 0.0, "Ge": 0.01}, "threshold_shift_V": 0.887, "largest_force_left_eV_per_angstrom": 0.078, "dopants": {"Ge": {"effective_coordination_number": 3.9, "oxygen_bond_angstrom": 1.767, "share_of_its_oxygens_on_Si": 0.25, "share_of_its_oxygens_on_Hf": 0.62}, "Lu": {"effective_coordination_number": 4.8, "oxygen_bond_angstrom": 2.178, "share_of_its_oxygens_on_Si": 0.46, "share_of_its_oxygens_on_Hf": 0.5}}, "Si_O_Si_bridges": 42, "oxygens_on_one_Si": 12, "O_O_bonds": 0}, "structure_from_the_learned_potentials": {"cell_angstrom": [10.5, 10.5, 29.0], "elements": "Si O Si O O Si Si O Si O O O O Si O Si O O O O Si O Si O O Si Si Si O O O O Si O O Si O O O Si O O O Si O Si O O O O O O O Si Si O O O O O O O Si Si Si O Si O O Si O O Hf Hf Hf Hf Hf O O O Hf Hf O Hf Hf O O O O O O Hf O O O O O O Hf Hf O Hf O O O O O O Hf O O O Hf O Hf O Hf Hf O O O O O Hf O Hf O O O O O Hf Hf O Hf Hf O O O O O O O O O Lu Lu O O O O O O Lu O O O Ge Lu Lu O Ge O O Lu", "tags": "111100101001000000000101111000010101001010100010101100110001111111110011222122222111221121121212111112121112121222121121221212121221122121112122111111111111111111111", "positions_angstrom": [[6.977, 4.759, 8.994], [2.79, 1.462, 12.056], [0.855, 10.078, 9.393], [7.213, 9.556, 14.184], [0.617, 8.298, 5.704], [5.634, 7.336, 8.384], [6.167, 4.145, 11.125], [6.863, 6.361, 8.834], [5.659, 9.529, 13.712], [8.092, 10.269, 7.78], [0.619, 5.64, 5.839], [5.037, 7.896, 9.763], [3.835, 1.949, 5.213], [0.667, 4.243, 6.669], [4.625, 6.351, 7.558], [8.202, 0.136, 6.185], [4.425, 3.103, 7.455], [7.179, 9.641, 5.374], [0.771, 4.534, 8.268], [8.822, 2.155, 8.414], [4.677, 1.736, 8.293], [5.651, 3.963, 9.556], [8.435, 2.931, 7.047], [1.958, 0.723, 9.576], [7.71, 0.691, 10.443], [3.528, 5.764, 11.208], [3.148, 0.894, 10.637], [1.352, 7.004, 6.3], [7.817, 1.752, 6.062], [5.42, 7.312, 5.212], [9.778, 3.491, 6.347], [0.816, 6.672, 13.07], [3.579, 0.453, 5.856], [10.401, 4.197, 12.686], [2.006, 3.444, 6.237], [4.524, 8.552, 11.132], [9.753, 10.49, 5.705], [1.272, 7.04, 7.933], [3.542, 7.348, 11.807], [5.799, 8.831, 5.778], [5.666, 8.882, 12.215], [2.869, 7.014, 5.751], [9.511, 1.847, 12.068], [7.788, 0.97, 8.828], [6.238, 1.427, 8.617], [0.658, 9.84, 6.201], [7.653, 4.652, 10.518], [2.009, 0.063, 5.647], [0.5, 5.84, 10.537], [0.725, 9.852, 7.81], [10.02, 0.306, 9.916], [9.245, 9.744, 12.214], [3.978, 0.544, 7.434], [3.627, 3.347, 6.059], [8.108, 9.444, 15.529], [3.757, 9.891, 10.83], [5.976, 8.555, 7.371], [4.214, 4.76, 5.46], [7.401, 4.099, 7.57], [9.669, 9.183, 15.278], [7.339, 8.28, 16.388], [4.12, 1.862, 9.802], [0.835, 5.371, 12.099], [1.349, 5.838, 9.104], [9.117, 0.494, 11.242], [5.008, 5.249, 11.58], [10.192, 2.678, 13.269], [2.45, 4.98, 12.159], [4.566, 9.791, 5.295], [4.319, 6.324, 5.955], [1.114, 8.794, 10.319], [2.897, 5.736, 9.7], [6.787, 4.429, 22.256], [9.374, 2.676, 23.355], [4.124, 9.678, 23.348], [2.488, 4.57, 18.478], [9.377, 9.676, 23.352], [8.228, 0.929, 23.78], [5.378, 6.177, 21.772], [2.656, 6.178, 21.967], [1.54, 4.429, 22.259], [10.238, 6.083, 19.64], [9.178, 4.248, 19.595], [7.703, 0.847, 18.48], [9.374, 6.175, 23.354], [5.418, 4.432, 23.731], [6.485, 7.87, 20.096], [1.213, 4.443, 20.171], [0.168, 7.931, 23.721], [1.248, 7.994, 20.085], [6.509, 4.52, 19.956], [1.541, 7.929, 22.251], [1.349, 2.9, 18.154], [8.226, 4.429, 23.783], [6.502, 9.715, 18.32], [0.167, 4.424, 23.729], [8.926, 2.71, 17.505], [9.263, 7.876, 19.927], [1.138, 9.595, 15.724], [10.481, 2.676, 19.655], [8.816, 6.158, 18.068], [6.79, 7.924, 22.253], [4.553, 3.097, 14.632], [2.654, 2.681, 21.971], [1.233, 0.897, 20.031], [3.817, 3.567, 17.229], [4.038, 1.018, 19.254], [0.129, 2.671, 21.773], [5.176, 2.647, 19.694], [7.908, 6.175, 21.961], [1.281, 9.571, 18.002], [5.375, 2.687, 21.771], [6.791, 0.929, 22.253], [2.653, 9.68, 21.959], [7.816, 7.947, 18.48], [5.417, 0.93, 23.72], [5.008, 9.642, 19.62], [10.441, 9.684, 19.634], [8.228, 7.922, 23.78], [6.301, 6.33, 18.02], [7.903, 2.68, 21.966], [2.977, 7.932, 23.778], [6.459, 0.933, 20.18], [4.124, 2.68, 23.357], [3.902, 7.91, 20.016], [1.538, 0.928, 22.253], [7.94, 0.581, 16.155], [2.977, 0.927, 23.778], [3.739, 6.248, 18.065], [0.126, 9.68, 21.767], [5.418, 7.929, 23.724], [2.456, 7.863, 18.398], [7.575, 4.476, 18.138], [2.977, 4.432, 23.788], [4.126, 6.179, 23.357], [5.075, 6.215, 19.692], [5.376, 9.674, 21.764], [8.993, 9.643, 18.186], [0.259, 0.917, 16.497], [3.953, 4.344, 19.856], [0.133, 6.174, 21.774], [9.213, 1.065, 19.775], [0.168, 0.924, 23.727], [7.9, 9.676, 21.971], [6.556, 4.173, 16.16], [2.841, 7.288, 14.204], [2.348, 1.022, 17.885], [1.758, 9.17, 13.827], [0.974, 2.174, 14.044], [4.072, 9.03, 17.817], [5.2, 0.591, 13.824], [2.183, 7.876, 16.163], [1.178, 6.132, 18.214], [3.043, 1.59, 14.077], [4.28, 5.884, 15.378], [8.941, 2.568, 14.498], [6.523, 2.565, 18.251], [9.371, 1.788, 16.064], [0.441, 8.615, 12.257], [6.481, 2.312, 14.153], [4.71, 8.522, 14.596], [4.794, 4.277, 15.922], [2.675, 0.433, 15.864], [6.406, 3.13, 12.317], [5.134, 7.603, 16.527]]}, "structure_after_r2SCAN": {"cell_angstrom": [10.5, 10.5, 29.0], "elements": "Si O Si O O Si Si O Si O O O O Si O Si O O O O Si O Si O O Si Si Si O O O O Si O O Si O O O Si O O O Si O Si O O O O O O O Si Si O O O O O O O Si Si Si O Si O O Si O O Hf Hf Hf Hf Hf O O O Hf Hf O Hf Hf O O O O O O Hf O O O O O O Hf Hf O Hf O O O O O O Hf O O O Hf O Hf O Hf Hf O O O O O Hf O Hf O O O O O Hf Hf O Hf Hf O O O O O O O O O Lu Lu O O O O O O Lu O O O Ge Lu Lu O Ge O O Lu", "tags": "111100101001000000000101111000010101001010100010101100110001111111110011222122222111221121121212111112121112121222121121221212121221122121112122111111111111111111111", "positions_angstrom": [[6.948, 4.754, 8.984], [2.663, 1.526, 11.991], [0.804, 10.104, 9.378], [7.012, 9.676, 14.036], [0.617, 8.298, 5.704], [5.634, 7.336, 8.384], [6.099, 4.14, 11.09], [6.863, 6.361, 8.834], [5.458, 9.584, 13.578], [8.092, 10.269, 7.78], [0.619, 5.64, 5.839], [4.965, 7.902, 9.72], [3.835, 1.949, 5.213], [0.667, 4.243, 6.669], [4.625, 6.351, 7.558], [8.202, 0.136, 6.185], [4.425, 3.103, 7.455], [7.179, 9.641, 5.374], [0.771, 4.534, 8.268], [8.822, 2.155, 8.414], [4.677, 1.736, 8.293], [5.595, 3.99, 9.521], [8.435, 2.931, 7.047], [1.828, 0.82, 9.561], [7.64, 0.702, 10.439], [3.477, 5.751, 11.181], [3.048, 0.928, 10.591], [1.352, 7.004, 6.3], [7.817, 1.752, 6.062], [5.42, 7.312, 5.212], [9.778, 3.491, 6.347], [0.697, 6.603, 13.058], [3.579, 0.453, 5.856], [10.27, 4.191, 12.528], [2.006, 3.444, 6.237], [4.388, 8.569, 11.049], [9.753, 10.49, 5.705], [1.272, 7.04, 7.933], [3.442, 7.347, 11.742], [5.799, 8.831, 5.778], [5.547, 8.929, 12.099], [2.869, 7.014, 5.751], [9.472, 1.777, 12.057], [7.788, 0.97, 8.828], [6.238, 1.427, 8.617], [0.658, 9.84, 6.201], [7.598, 4.631, 10.52], [2.009, 0.063, 5.647], [0.471, 5.906, 10.503], [0.725, 9.852, 7.81], [9.921, 0.236, 9.906], [9.089, 9.684, 12.183], [3.978, 0.544, 7.434], [3.627, 3.347, 6.059], [7.864, 9.524, 15.397], [3.592, 9.895, 10.77], [5.976, 8.555, 7.371], [4.214, 4.76, 5.46], [7.401, 4.099, 7.57], [9.415, 9.225, 15.179], [7.046, 8.375, 16.222], [4.091, 1.844, 9.791], [0.768, 5.346, 12.037], [1.339, 5.844, 9.077], [9.026, 0.451, 11.232], [4.957, 5.254, 11.567], [10.067, 2.719, 13.209], [2.383, 4.98, 12.132], [4.566, 9.791, 5.295], [4.319, 6.324, 5.955], [1.091, 8.801, 10.262], [2.874, 5.701, 9.673], [6.375, 4.513, 22.053], [8.962, 2.76, 23.152], [3.712, 9.762, 23.144], [2.148, 4.646, 18.28], [8.964, 9.759, 23.149], [7.816, 1.013, 23.577], [4.966, 6.26, 21.569], [2.244, 6.262, 21.764], [1.128, 4.513, 22.056], [9.899, 6.189, 19.437], [8.818, 4.354, 19.422], [7.355, 0.936, 18.308], [8.962, 6.258, 23.151], [5.006, 4.515, 23.528], [6.101, 7.974, 19.903], [0.842, 4.527, 19.962], [-0.244, 8.015, 23.518], [0.858, 8.045, 19.892], [6.13, 4.611, 19.767], [1.129, 8.013, 22.048], [1.015, 2.989, 17.947], [7.814, 4.513, 23.58], [6.157, 9.81, 18.118], [-0.245, 4.508, 23.526], [8.676, 2.77, 17.392], [8.889, 7.976, 19.755], [0.898, 9.622, 15.534], [10.1, 2.772, 19.426], [8.49, 6.266, 17.888], [6.378, 8.008, 22.05], [4.404, 3.13, 14.533], [2.241, 2.765, 21.768], [0.856, 0.983, 19.816], [3.55, 3.656, 17.075], [3.678, 1.111, 19.066], [-0.283, 2.755, 21.57], [4.81, 2.738, 19.479], [7.496, 6.258, 21.758], [0.946, 9.612, 17.821], [4.963, 2.771, 21.568], [6.379, 1.012, 22.05], [2.241, 9.763, 21.756], [7.471, 8.039, 18.31], [5.005, 1.014, 23.517], [4.653, 9.737, 19.416], [10.081, 9.767, 19.433], [7.815, 8.005, 23.577], [5.973, 6.431, 17.85], [7.491, 2.764, 21.763], [2.565, 8.016, 23.575], [6.077, 1.016, 19.98], [3.712, 2.764, 23.154], [3.52, 7.993, 19.841], [1.126, 1.012, 22.05], [7.681, 0.688, 15.972], [2.565, 1.011, 23.575], [3.403, 6.324, 17.88], [-0.286, 9.764, 21.564], [5.006, 8.013, 23.521], [2.113, 7.929, 18.221], [7.24, 4.593, 17.977], [2.565, 4.516, 23.585], [3.714, 6.263, 23.154], [4.706, 6.305, 19.5], [4.964, 9.758, 21.561], [8.649, 9.737, 17.997], [0.002, 0.952, 16.358], [3.579, 4.428, 19.68], [-0.279, 6.258, 21.571], [8.841, 1.146, 19.613], [-0.245, 1.008, 23.524], [7.488, 9.76, 21.768], [6.327, 4.282, 16.046], [2.635, 7.298, 14.062], [1.981, 1.089, 17.711], [1.503, 9.162, 13.656], [0.845, 2.307, 14.038], [3.744, 9.112, 17.657], [4.967, 0.626, 13.716], [1.95, 7.922, 16.003], [0.84, 6.21, 18.012], [2.886, 1.644, 14.004], [4.045, 5.942, 15.23], [8.786, 2.669, 14.393], [6.209, 2.656, 18.074], [9.142, 1.865, 15.952], [0.232, 8.485, 12.092], [6.32, 2.281, 14.092], [4.496, 8.579, 14.436], [4.569, 4.35, 15.787], [2.422, 0.444, 15.724], [6.292, 3.083, 12.25], [4.821, 7.715, 16.381]]}, "run_times": ["melt and quench of 2 cells with the learned potential PET-MAD, 64 runs (165 atoms): 2,014 to 6,081 s each on 4 vCPUs (AMD EPYC, Intel Xeon).", "r²SCAN relaxation, 128 runs (165 atoms): 111 to 1,196 s each on 16 vCPUs (AMD EPYC, Intel Xeon).", "HSE06 single point, 4 runs (165 atoms): 721 to 975 s each on 16 vCPUs (AMD EPYC, Intel Xeon)."]}